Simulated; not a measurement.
{"formula": "Ba5Ti4MoO15", "space_group": "Cmmm", "property": "surface energy and work function", "of": {"face": "(1 1 0)", "terminations": ["O (out of TiO2), with O (out of BaO) at 0.57 Å, MoO (out of MoO2) at 1.12 Å, Ba (out of BaO) at 1.69 Å and TiO2 at 2.24 Å beneath it as cut", "O (out of BaO), with O (out of MoO2) at 0.55 Å, Ba (out of BaO) at 1.12 Å, TiO (out of TiO2) at 1.66 Å and BaO at 2.23 Å beneath it as cut"]}, "method": {"name": "r²SCAN on a slab", "program": "dft", "known_error": "In our r²SCAN tests on four faces of Fe and Ni, work functions were 0.25 to 1.0 eV too low, and Fe's mean surface energy matched measurement; other magnets' are untested."}, "notes": ["The slab was started in the crystal's magnetic order, and no other was tried at the face.", "The surface stress is rough: in our test on one face of a metal, it went from 0.8 to 1.9 N/m with the mesh and the thickness.", "The moments are sizes, for each element's outermost atoms, however deep those lie. Each is within a sphere whose radius is about 0.4 of its atom's shortest bond, so a change in that bond at the face changes the value by that alone.", "The cut isn't flat, but goes round some atoms.", "The cut breaks 27.7 Ba–O (2.83 to 2.90 Å), 6.9 Ti–O (1.99 to 2.01 Å) and 1.7 Mo–O (2.03 Å) bonds per nm², for the two new faces together.", "The slab's two sides differ, so its energy and stress are their means, and any pair of numbers is in the order of the terminations.", "In r²SCAN+U (U = 1.4 eV on Ti and 2.7 eV on Mo) the crystal is a metal. Here it's relaxed and cut without the U, which our slabs keep only for closed shells, or for magnets with a clear gap. The slab's d or f electrons may still have settled in other orbitals than the crystal's, which isn't checked directly.", "The slab's atoms weren't shaken in DFT, so any distortion that orders the orbitals at the face may have been missed. In our tests with a U on six faces whose ions have a choice of orbitals, shaking lowered two surface energies, by 12 and 23%.", "The slab is bare and stoichiometric. A learned potential (PET-OMat) chose its cut and starting positions, from which r²SCAN relaxed it, with its middle held. A reconstruction may have been missed, and no other thickness was tried.", "The remaining notes are on the crystal's structure and ground state.", "Without a U, r²SCAN can turn an insulating oxide or halide with moments into a metal.", "r²SCAN can give a metal moments that are too large, or that the real one lacks, and can choose the wrong order."], "caution": "Some of these results are doubtful; see the notes after them.", "values": {"mean_surface_energy_J_per_m2": 1.41, "work_function_eV": [3.29, 3.76], "mean_tensile_surface_stress_averaged_over_directions_N_per_m": 0.2, "outer_atoms_move_out_from_slab_middle_A": [{"O": 0.1}, {"O": -0.09}], "moment_within_spheres_of_topmost_atoms_μB": [{"Mo": 0.01}, {"Mo": 0.77}], "their_moment_within_spheres_in_the_crystal_μB": [{"Mo": 0.89}, {"Mo": 0.89}]}, "structure": {"cell": {"a": 5.675, "b": 28.397, "c": 3.991}, "sites": [["Ba", "2a", 0, 0, 0], ["Ba", "4i", 0, 0.2003, 0], ["Ba", "4i", 0, 0.398, 0], ["Ti", "4j", 0, 0.1005, 0.5], ["Ti", "4j", 0, 0.2997, 0.5], ["Mo", "2c", 0.5, 0, 0.5], ["O", "2b", 0.5, 0, 0], ["O", "4f", 0.25, 0.25, 0.5], ["O", "4i", 0, 0.1003, 0], ["O", "4i", 0, 0.2998, 0], ["O", "8q", 0.2474, 0.0509, 0.5], ["O", "8q", 0.2491, 0.3495, 0.5]], "relaxed_in": "r²SCAN", "starting_structure": "a calculated one from the Materials Project", "slab": {"atoms": 50, "thickness_A": 11.1, "surface_cell": {"a": 3.99, "b": 14.48, "gamma": 90.0}}}, "ground_state": {"method": "r²SCAN", "program": "dft", "energy_above_hull_meV_per_atom": 5, "magnetic_order": "antiferromagnetic"}, "notes_on_the_results": {"notes": ["Those differ slightly, which adds to the error of any difference between the runs, and can by itself fail a check.", "Another cut of this face gives 1.42 J/m², as the mean of its two sides.", "The remaining notes are on the crystal's structure and ground state.", "The ground state's Fermi level lies about 0.9 eV above a gap of about 1.2 eV, with 4 electrons between them for every 50 atoms."]}, "run_times": {"this_property": ["The learned potential PET-OMat, first guess at the structure, which DFT may not use (50 atoms): 15 s on 4 vCPUs (AMD EPYC).", "The learned potential PET-OMat, screening and relaxations of candidate slabs, 4 runs: from 83 s (at most 96 atoms, 1 face) to 5.9 min (at most 173 atoms, 6 faces) on 16 vCPUs (AMD EPYC), summing to 11 min.", "r²SCAN relaxation in a fixed cell (150 atoms, 12 k-points, spin-polarised, cell with vacuum, 7 steps): 37 min on 32 vCPUs (Intel Xeon).", "r²SCAN relaxation in a fixed cell, 5 runs (50 atoms, spin-polarised, cell with vacuum): from 2.0 min (40 k-points, 7 steps) to 3.8 min (30 k-points, 9 steps) on 16 vCPUs (AMD EPYC), summing to 14 min.", "r²SCAN single point, with its SCF unconverged (150 atoms, 20 k-points, spin-polarised, cell with vacuum): 3.6 h on 32 vCPUs (Intel Xeon).", "r²SCAN single point, out of memory (150 atoms, 20 k-points, spin-polarised, cell with vacuum): 5 s on 32 vCPUs (Intel Xeon).", "r²SCAN single point (150 atoms, 20 k-points, spin-polarised, cell with vacuum): 53 min on 32 vCPUs (AMD EPYC).", "r²SCAN single point, 7 runs (50 atoms, spin-polarised): from 1.7 min (70 k-points, cell with vacuum) to 7.2 min (380 k-points) on 16 vCPUs (AMD EPYC), summing to 24 min.", "r²SCAN relaxation in a fixed cell, with its SCF unconverged, 2 runs (150 atoms, 12 k-points, spin-polarised, cell with vacuum, 3 steps): 6.5 to 8.4 h each on 32 vCPUs (Intel Xeon).", "r²SCAN relaxation in a fixed cell, out of memory (150 atoms, 12 k-points, spin-polarised, cell with vacuum): 6 s on 32 vCPUs (Intel Xeon).", "Together these used 653 vCPU-hours.", "These runs were for 6 cuts of its faces together."]}}